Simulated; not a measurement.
{"formula": "YScPd2", "space_group": "P4/mmm", "property": "Bader charges", "method": {"name": "r²SCAN, with Bader's analysis of the density", "program": "our DFT code", "known_error": "In our tests on over 100 crystals, our DFT code's and VASP's mean charges of an element differed by 0.01 e in the median, and by about 0.3 e at most, in perchlorates, where our DFT code's match a calculation with all the electrons."}, "notes": ["A Bader charge is not an oxidation state: in a salt it's usually smaller, and in an alloy it also counts how the atoms share the space.", "Our own script averages the atoms' charges, and gives any maximum of the density on a bond between two like atoms of a non-metal or metalloid to those atoms.", "Electrons between the atoms, as in an electride, count as an atom's unless the density has a maximum there."], "structure": {"cell": {"a": 4.804, "c": 3.41}, "sites": [["Y", "1a", 0, 0, 0], ["Sc", "1c", 0.5, 0.5, 0], ["Pd", "2e", 0, 0.5, 0.5]], "relaxed_in": "r²SCAN", "starting_structure": "a calculated one from the Alexandria database"}, "values": {"mean_charges_e": {"Y": 1.65, "Sc": 1.59, "Pd": -1.62}, "mean_basin_volumes_Å3": {"Y": 14.7, "Sc": 11.7, "Pd": 26.2}}, "ground_state": {"method": "r²SCAN", "program": "our DFT code", "energy_above_hull_meV_per_atom": 48, "magnetic_order": "none"}, "run_times": {"this_property": ["Our DFT code, r²SCAN single point with Bader charges (4 atoms, 2,548 k-points): 23 s on 4 vCPUs (Intel Xeon)."]}}